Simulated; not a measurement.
{"property": "capture of carriers at a defect's level", "host": "wurtzite AlN", "formula": "AlN", "space_group": "P6_3mc", "defect": "an interstitial H next to an interstitial H", "symbol": "H_i–H_i", "level": "(-1/-2)", "series": ["Capture at the levels of H_i–H_i in wurtzite AlN", "Capture at the (-1/-2) level of H_i in wurtzite AlN, alone and with a neighbouring defect"], "method": "Every value is calculated by DFT, and not measured, in our plane-wave PAW DFT code. Each is under its method's name: the screened hybrid HSE06; DD-r²SCAN, which is r²SCAN with a share of 1/ε∞ = 0.236 of unscreened exact exchange; the middle-range hybrid HISS; or plain r²SCAN, whose gap is too narrow. The cell has 160 sites, on r²SCAN's lattice, with one mean-value k-point and smooth cutoffs centred on 480 eV (HSE06 and HISS) and 510 eV (DD-r²SCAN and r²SCAN). Each charge's start came from a search of many sites, shapes and spins in r²SCAN and HSE06, on an earlier build. HSE06 relaxed those starts. To find two states that a downhill path joins, one charge's structure is then given the other charge and relaxed. Each method relaxed both states at those spins, and followed each along the line through the minima, with closed shells kept unpolarised. Lower electronic states were searched for at both minima's structures, and not at the other points. The points take a looser SCF tolerance than the default, which moved a test's energy by under 0.2 meV. Where the carrier leaves its orbital on the defect, the difference of the two curves is extended as a straight line. Levels have Kumagai and Oba's correction (Phys. Rev. B 89, 195205), and count from that method's own band edges. The ions beyond the cell are added, as a second vibration that a point charge displaces, to the relaxation energies, Huang–Rhys factors, light, barriers and cross-sections. Cross-sections follow Alkauskas, Yan and Van de Walle (Phys. Rev. B 90, 075202), on each method's anharmonic curves. All take HSE06's electron–phonon coupling with the bands within 26 meV of the edge, uncorrected for the cell's charge, and a point charge's Sommerfeld factor at HSE06's harmonic mean mass. That analysis is by our own code. There is no spin–orbit coupling, dispersion term, vibrational entropy or narrowing of the gap by vibrations.", "lab_check": {"result": "This kind missed most of the marks that were set before it was compared with measurements. Only its levels passed. The figures are HSE06's, mostly for Si, Ge and GaN, and no gate oxide or silicon nitride was checked.", "levels": "Passed in HSE06 and DD-r²SCAN, and missed in the other two. 55 of 57 were found, and missed by 0.13 eV on average (10% of the gap), and by up to 0.67. DD-r²SCAN's missed by 0.13, HISS's by 0.18 and r²SCAN's by 0.28. Differences within a host missed by 0.14 eV, which is 90% of their mean size, though those over 0.2 eV had the right sign in 93% of pairs. The only three in oxides (Ga₂O₃ and ZnO) were all about 0.4 eV too shallow (34 to 71% of their depth). HSE06's gaps of GaN and AlN are 8% too narrow, and the other hybrids' 5 to 16% too wide. Oxides' gaps may be further off.", "relaxation_energies": "Missed. 20 were too large by 0.17 eV on average (53% of the measured mean), as an offset and not a factor, and the other hybrids' were larger still. In GaN about 0.07 eV of that comes from how the measured ones are defined. Changes within a host were good to 28%, and those over 0.1 eV had the right sign in 96% of pairs. Ten phonon energies were 37% too low, largely as they leave out the ions beyond the cell.", "light": "Missed. All 16 energies were too low, by 0.45 eV on average (17%; DD-r²SCAN's missed by 12% and HISS's by 11%) and by up to 1.3 in ZnO, though changes over 0.2 eV within a host all had the right sign. Ten widths in GaN were within 11% on average, but their order was unreliable.", "cross_sections": "Missed badly. 30 of 44 got a value. The 16 that release under three times their relaxation energy were off by a median factor of 10, and by up to 10⁵. The other 14 were off by a median factor of about 6,000, and by up to 10¹⁰ or more, nearly all too low, as were all 7 at attractive centres.", "barriers": "Missed. The cross-sections' own had a value for only 11, which missed by 0.02 eV on average, or as much as their size. Of the 16 classical barriers on the curves, 8 were under 0.1 eV, and the rest were 0.12 to 2.3 eV. So a high barrier or a small cross-section here doesn't show that the real capture is slow."}, "known_error": "A random sample, of 69 levels of 25 defects, was repeated in HSE06 in a cell about twice as large, at one k-point. In gaps over 2 eV the levels moved by 0.3% of the gap on average, the relaxation energies by 1.5% of their mean and the barriers by 5% of theirs. In narrower gaps those were 1.3%, 7% and 27%, the last mostly in a few cases. Cross-sections typically moved under twofold, but at worst by over 10⁵ (in Ge). By the later, fuller set of those repeats, about one in nine distances between the minima, and one in seven Huang–Rhys factors, moved by 10% or more. Searching 26 crossings in all coordinates changed their barriers by about 20% of their mean, and lowered 5 by over 0.1 eV. In a small cell, VASP's HSE06 repeated 172 sums of the two relaxation energies to 0.3% of their mean in the wider gaps, and to 0.5% in the narrower. In one more it ended in another electronic state, and was 55% higher. A barrier that rests on an extended curve is rough. Searching 61 defects again, with three times the random moves, found a lower state at 7 of their 183 stable charges (4%).", "definitions": "Q is the mass-weighted distance along the straight line from the higher charge's minimum (x = 0) to the lower's (x = 1). A charge's relaxation energy is its energy at the other's structure above its own minimum. Its phonon energy is from the cell's curvature along Q about that minimum, and its Huang–Rhys factor counts the phonons in its relaxation. A barrier on the curves is the least classical energy at which the two states meet, with the carrier at its band's edge. Tunnelling or a crossing off the line can make a real activation energy far lower, and a repulsive centre's field adds to it. Marcus's is (released − λ)²/4λ, for the mean relaxation energy λ, where the two are within twofold. A capture is inverted if it releases more than the final charge's relaxation energy. Light's energies are vertical ones, between the level and that band's edge. They're given where they lie in the gap and both charges keep the carrier on the defect, and don't show that it glows. A width is at half height, for a Gaussian. It takes one vibration along the line for all those in the cell, and so is narrower than they would give wherever soft and stiff ones both take part. A cross-section is for direct capture by many phonons alone, into one final structure, and is the coefficient over √(3kT/m), with the density-of-states mass. It leaves out capture through excited or hydrogen-like states, other vibrations, Auger capture and light, so a real one can be far larger. The carrier is taken to be in its band, though many oxides trap holes by themselves. A host's atom between the sites, with an empty site beside it, has sometimes just swung aside by about 1 Å, with its bonds whole. A small v is a vacancy.", "notes_with_values_in_HSE06_unless_they_name_another_method": ["Some of these results are doubtful; see the notes after them."], "band_gap_eV": {"HSE06": 5.59, "DD-r²SCAN": 6.65, "HISS": 6.62, "r²SCAN": 4.91}, "level_above_valence_band_eV": {"HSE06": 2.85, "DD-r²SCAN": 3.35, "HISS": 3.25, "r²SCAN": 2.36}, "distance_between_the_minima_u½Å": {"HSE06": 1.47, "DD-r²SCAN": 1.52, "HISS": 1.55, "r²SCAN": 1.39}, "longest_move_of_an_atom_Å": {"HSE06": 0.18, "DD-r²SCAN": 0.19, "HISS": 0.21, "r²SCAN": 0.14}, "part_of_each_relaxation_energy_from_ions_beyond_the_cell_eV": 0.2, "states": [{"charge": -1, "net_spin_μB": 1, "structure_in_HSE06": "One H lies between the sites, with 3 Al at 1.75 Å. One H lies between the sites, with 5 Al at 2.00 to 2.36 Å, 6 N at 2.14 to 2.35 Å and 1 H at 2.23 Å. Those two atoms are 2.23 Å apart. Only an atom's twelve nearest neighbours are counted, and others may be as near as the last.", "relaxation_energy_eV": {"HSE06": 0.94, "DD-r²SCAN": 1.04, "HISS": 1.17, "r²SCAN": 0.79}, "phonon_energy_meV": {"HSE06": 58, "DD-r²SCAN": 60, "HISS": 62, "r²SCAN": 55}, "Huang_Rhys_factor": {"HSE06": 15.0, "DD-r²SCAN": 16.0, "HISS": 17.0, "r²SCAN": 13.0}}, {"charge": -2, "net_spin_μB": 0, "structure_in_HSE06": "One H lies between the sites, with 3 Al at 1.74 Å. One H lies between the sites, with 3 Al at 1.79 to 1.80 Å. Those two atoms are 2.41 Å apart.", "relaxation_energy_eV": {"HSE06": 1.3, "DD-r²SCAN": 1.41, "HISS": 1.48, "r²SCAN": 1.16}, "phonon_energy_meV": {"HSE06": 68, "DD-r²SCAN": 69, "HISS": 70, "r²SCAN": 67}, "Huang_Rhys_factor": {"HSE06": 18.0, "DD-r²SCAN": 19.0, "HISS": 20.0, "r²SCAN": 16.0}}], "electron_capture": {"reaction": "H_i–H_i(-1) + e⁻ → H_i–H_i(-2)", "centre": "repulsive", "energy_released_eV": {"HSE06": 2.74, "DD-r²SCAN": 3.3, "HISS": 3.37, "r²SCAN": 2.55}, "Marcus's_barrier_eV": {"HSE06": 0.58, "DD-r²SCAN": 0.88, "HISS": 0.79, "r²SCAN": 0.63}, "emitted_light_eV": {"HSE06": 1.44, "DD-r²SCAN": 1.89, "HISS": 1.89, "r²SCAN": 1.38}, "its_width_at_0_K_eV": {"HSE06": 0.73, "DD-r²SCAN": 0.76, "HISS": 0.77, "r²SCAN": 0.71}, "absorbed_light_that_frees_the_carrier_eV": {"HSE06": 3.68, "DD-r²SCAN": 4.34, "HISS": 4.53, "r²SCAN": 3.34}, "direct_multiphonon_cross_section_at_300_K_cm²": {"HSE06": 7.8e-20, "DD-r²SCAN": 1.3e-21, "HISS": 1.9e-21, "r²SCAN": 9.5e-20}, "its_range_among_the_hybrids_in_decades": 1.8, "in_HSE06": {"coupling_eV_per_u½Å": 0.073, "coupling_taken_at": "H_i–H_i(-2)", "Sommerfeld_factor_at_300_K": 0.0077, "coefficient_at_300_K_cm³_per_s": 1.7e-12, "cross_section_cm²": {"150 K": 8.8e-21, "450 K": 4e-19}, "its_activation_energy_near_300_K_eV": 0.1}}, "hole_capture": {"reaction": "H_i–H_i(-2) + h⁺ → H_i–H_i(-1)", "centre": "attractive", "energy_released_eV": {"HSE06": 2.85, "DD-r²SCAN": 3.35, "HISS": 3.25, "r²SCAN": 2.36}, "barrier_rests_on_an_extended_curve_in": "r²SCAN", "barrier_on_the_curves_eV": {"HSE06": "not found, as too few points count", "DD-r²SCAN": "not found, as too few points count", "HISS": "not found, as too few points count"}, "Marcus's_barrier_eV": {"HSE06": 0.67, "DD-r²SCAN": 0.91, "HISS": 0.7, "r²SCAN": 0.49}, "emitted_light_eV": {"HSE06": 1.91, "DD-r²SCAN": 2.3, "HISS": 2.08, "r²SCAN": 1.57}, "its_width_at_0_K_eV": {"HSE06": 0.5, "DD-r²SCAN": 0.51, "HISS": 0.53, "r²SCAN": 0.49}, "absorbed_light_that_frees_the_carrier_eV": {"HSE06": 4.16, "DD-r²SCAN": 4.76, "HISS": 4.73, "r²SCAN": 3.52}, "doubts_on_the_cross_section": "An attractive centre often captures much faster through its hydrogen-like states.", "direct_multiphonon_cross_section_at_300_K_cm²": {"r²SCAN": 7.3e-21}, "in_HSE06": {"coupling_eV_per_u½Å": 0.02, "coupling_taken_at": "H_i–H_i(-1)", "Sommerfeld_factor_at_300_K": 32.0}}, "agreement_between_methods": {"the_level_lies": {"in the gap's upper half": "HSE06 and DD-r²SCAN", "in the gap's lower half": "HISS and r²SCAN"}, "the_electron's_capture_is": {"inverted": "HSE06, DD-r²SCAN, HISS and r²SCAN"}, "the_hole's_capture_is": {"inverted": "HSE06, DD-r²SCAN, HISS and r²SCAN"}, "range_of_λ_among_the_hybrids_as_percent_of_its_mean": 17}, "atoms_in_HSE06": {"orbital_that_takes_the_carrier": "By Löwdin's projections at x = 0.5 and one k-point, which can make like atoms differ, it has 35% on H2 (mostly s), 9% on N2 (mostly p), 9% on N1 (mostly p), 9% on N3 (mostly p), 5% on N9 (mostly p) and 5% on N7 (mostly p), and 3% on the half of the atoms that is furthest from the defect.", "bonds_and_near_distances_that_change_most_Å_from_-1_to_-2": ["Al5–H2 1.997 → 1.794", "Al4–H2 1.997 → 1.796", "Al6–H2 1.998 → 1.797", "Al5–N12 1.902 → 1.987", "Al4–N11 1.900 → 1.986", "Al6–N10 1.900 → 1.985"], "columns": "atom | place at x = 0, in Å from the defect's middle | move to x = 1, in Å | moments at x = 0 and 1, in μB | Bader charges likewise", "nearest_atoms": ["H1 | 0.00 0.00 1.12 | 0.00 0.00 -0.01 | 0.00 0.00 | -0.85 -0.86", "H2 | 0.00 0.00 -1.12 | 0.00 0.00 -0.18 | 0.30 0.00 | -0.25 -0.85", "Al1 | 0.00 1.66 0.56 | 0.00 -0.02 -0.01 | 0.02 0.00 | 2.49 2.49", "Al2 | -1.44 -0.83 0.55 | 0.02 0.01 -0.01 | 0.02 0.00 | 2.49 2.49", "Al3 | 1.44 -0.83 0.55 | -0.02 0.01 -0.01 | 0.02 0.00 | 2.49 2.49", "Al4 | 1.55 0.90 -2.00 | -0.10 -0.06 0.05 | 0.04 0.00 | 2.49 2.49", "Al5 | 0.00 -1.79 -2.00 | 0.00 0.12 0.06 | 0.04 0.00 | 2.49 2.49", "Al6 | -1.55 0.90 -2.00 | 0.10 -0.06 0.05 | 0.04 0.00 | 2.49 2.49", "N1 | 1.65 0.95 -0.13 | 0.03 0.02 0.05 | 0.09 0.00 | -2.42 -2.46", "N2 | 0.00 -1.90 -0.13 | 0.00 -0.04 0.05 | 0.09 0.00 | -2.42 -2.46", "N3 | -1.65 0.95 -0.13 | -0.03 0.02 0.05 | 0.08 0.00 | -2.42 -2.46", "N4 | 1.58 -0.91 2.47 | 0.00 0.00 0.00 | 0.00 0.00 | -2.47 -2.47", "N5 | -1.58 -0.91 2.48 | 0.00 0.00 0.00 | 0.00 0.00 | -2.47 -2.47", "N6 | 0.00 1.83 2.48 | 0.00 0.00 0.00 | 0.00 0.00 | -2.47 -2.47", "N7 | -1.57 -0.91 -2.61 | -0.05 -0.03 -0.04 | 0.05 0.00 | -2.46 -2.48", "N8 | 1.57 -0.91 -2.61 | 0.04 -0.03 -0.04 | 0.05 0.00 | -2.46 -2.48", "N9 | 0.00 1.82 -2.61 | 0.00 0.05 -0.04 | 0.05 0.00 | -2.46 -2.48", "N10 | -3.12 1.80 -2.59 | 0.03 -0.02 0.02 | 0.00 0.00 | -2.48 -2.48", "N11 | 3.12 1.80 -2.59 | -0.03 -0.02 0.02 | 0.00 0.00 | -2.48 -2.48", "N12 | 0.00 -3.60 -2.59 | 0.00 0.04 0.02 | 0.00 0.00 | -2.48 -2.48"]}, "curves_in_HSE06": {"columns": "x | Q in u½Å | the cell's energy in eV above its own minimum, of H_i–H_i(-1) | of H_i–H_i(-2). Brackets mark a point that the curve leaves out, as one charge's electrons are changing their state there or before it, and a dash one that wasn't obtained.", "points": ["-1.70 | -2.49 | 2.599 | (6.622)", "-1.25 | -1.83 | 1.400 | 4.881", "-0.82 | -1.20 | 0.603 | 3.366", "-0.41 | -0.60 | 0.147 | 2.098", "0.00 | 0.00 | 0.000 | 1.101", "0.25 | 0.37 | 0.054 | 0.634", "0.50 | 0.73 | 0.209 | 0.288", "0.75 | 1.10 | 0.447 | 0.074", "1.00 | 1.47 | 0.741 | 0.000", "1.35 | 1.98 | 1.237 | 0.148", "1.70 | 2.50 | (1.916) | 0.609", "2.05 | 3.01 | – | 1.408", "2.41 | 3.55 | – | 2.607"]}, "host_crystal": {"primitive_cell_Å": ["3.1071 0.0000 0.0000", "-1.5536 2.6908 0.0000", "0.0000 0.0000 4.9789"], "supercell_matrix": [[-4, 0, 0], [1, -2, 2], [2, 5, 0]], "nearest_image_Å": 12.4, "means_over_directions_in_r²SCAN": {"optical_permittivity": 4.24, "static_permittivity": 8.23, "mean_longitudinal_optical_phonon_meV": 113}, "masses_of_one_band_and_valley_in_HSE06": {"electron": {"density_of_states": 0.3, "harmonic_mean": 0.3}, "hole": {"density_of_states": 1.6, "harmonic_mean": 0.64}}}, "notes_on_the_results": {"notes_with_values_in_HSE06_unless_they_name_another_method": ["H_i–H_i(-1) is never the lowest charge (a negative U), by at least 1.34 eV: 0 and -2 are equal at 4.20 eV from the valence band's edge.", "In the search for starts this pair at -2 lay above its separated parts at every Fermi level, so there it isn't bound, and would last only while they can't move.", "In HSE06, DD-r²SCAN, HISS and r²SCAN the carrier moves to other atoms on the way to the valence band, and the curves follow it. Its first orbital might give a lower barrier."]}, "run_times": ["HSE06 relaxation and search for lower electronic states in our DFT code, 3 runs (162 atoms): 19 to 26 s each on one H100.", "HSE06 in our DFT code: both charges' relaxations, the points of both curves, and the searches for lower electronic states (162 atoms): 99 s on one H100.", "HSE06 relaxation of the perfect supercell, and band edges in the primitive cell, in our DFT code (160 atoms): 16 s on one H200.", "HSE06 electron–phonon couplings with the band edges in our DFT code (162 atoms): 98 s on one H100.", "DD-r²SCAN in our DFT code: both charges' relaxations, the points of both curves, and the searches for lower electronic states (162 atoms): 126 s on one H100.", "DD-r²SCAN relaxation of the perfect supercell, and band edges in the primitive cell, in our DFT code (160 atoms): 17 s on one H200.", "HISS in our DFT code: both charges' relaxations, the points of both curves, and the searches for lower electronic states (162 atoms): 137 s on one H100.", "HISS relaxation of the perfect supercell, and band edges in the primitive cell, in our DFT code (160 atoms): 34 s on one H200.", "r²SCAN in our DFT code: both charges' relaxations, the points of both curves, and the searches for lower electronic states (162 atoms): 357 s on 32 vCPUs (Intel Xeon 6975P-C).", "r²SCAN relaxation of the perfect supercell, and band edges in the primitive cell, in our DFT code (160 atoms): 12 s on one H200."]}